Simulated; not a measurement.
{"formula": "Ag2MnCr2S6", "space_group": "C2/m", "property": "band gap", "method": {"name": "HSE06, without phonons or spin–orbit coupling", "program": "dft", "known_error": "In our tests on 44 magnetic insulators of 3d metals, HSE06 missed the measured gap, mostly an edge of absorption, by 0.7 eV on average, and was usually too wide."}, "notes": ["Whether the gap is direct is judged in the zone of the magnetic cell, which is twice as large as the crystal's primitive cell and folds its bands.", "HSE06 can open a false gap in a magnetic chalcogenide, pnictide or intermetallic compound of V, Cr, Fe, Co or Ni that is really a metal, or make a real gap far too wide: in one of our tests three times the measured one.", "The remaining notes are on the crystal's structure and ground state.", "A non-collinear magnetic order, of which none was calculated, may be lower.", "r²SCAN can choose the wrong magnetic order, or give one to a crystal that really has none."], "structure": {"cell": {"a": 6.039, "b": 10.418, "c": 7.238, "beta": 98.15}, "sites": [["Ag", "4g", 0, 0.1524, 0], ["Mn", "2c", 0, 0, 0.5], ["Cr", "4h", 0, 0.3385, 0.5], ["S", "4i", 0.356, 0, 0.6825], ["S", "8j", 0.1337, 0.165, 0.3228]], "relaxed_in": "r²SCAN", "starting_structure": "a calculated one from the Alexandria database"}, "values": {"band_gap_eV": 1.14, "gap_type": "indirect", "least_direct_gap_eV": 1.33}, "ground_state": {"method": "r²SCAN", "program": "dft", "energy_above_hull_meV_per_atom": 35, "band_gap_eV": 0.77, "magnetic_order": "antiferromagnetic"}, "run_times": {"this_property": ["HSE06 single point with band energies (22 atoms, 24 k-points, bands at 4 k-points, spin-polarised): 2.0 min on 16 vCPUs (AMD EPYC).", "PBEsol+U single point, 6 runs (22 atoms, 9 k-points, spin-polarised): 13 to 25 s each on 4 vCPUs (AMD EPYC), summing to 1.9 min.", "PBEsol+U search for the lowest filling of the orbitals (22 atoms, 9 k-points, spin-polarised, light settings): 12 s on 4 vCPUs (AMD EPYC).", "HSE06 single point with band energies (22 atoms, 24 k-points, bands at 4 k-points, spin-polarised): 6.3 min on 32 vCPUs (AMD EPYC).", "Together these used 4.0 vCPU-hours."]}}